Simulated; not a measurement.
{"formula": "CaCd2In", "space_group": "Cmcm", "property": "Bader charges", "method": {"name": "r²SCAN, with Bader's analysis of the density", "program": "our DFT code", "known_error": "In our tests on over 100 crystals, our DFT code's and VASP's mean charges of an element differed by 0.01 e in the median, and by about 0.3 e at most, in perchlorates, where our DFT code's match a calculation with all the electrons."}, "notes": ["A Bader charge is not an oxidation state: in a salt it's usually smaller, and in an alloy it also counts how the atoms share the space.", "Our own script averages the atoms' charges, and gives any maximum of the density on a bond between two like atoms of a non-metal or metalloid to those atoms.", "Electrons between the atoms, as in an electride, count as an atom's unless the density has a maximum there."], "structure": {"cell": {"a": 4.745, "b": 11.26, "c": 7.534}, "sites": [["Ca", "4c", 0, 0.081, 0.25], ["Cd", "8f", 0, 0.3778, 0.0545], ["In", "4c", 0, 0.7887, 0.25]], "relaxed_in": "r²SCAN", "starting_structure": "a calculated one from the Alexandria database"}, "values": {"mean_charges_e": {"Ca": 1.38, "Cd": -0.41, "In": -0.55}, "mean_basin_volumes_Å3": {"Ca": 15.8, "Cd": 27.7, "In": 29.4}}, "ground_state": {"method": "r²SCAN", "program": "our DFT code", "energy_above_hull_meV_per_atom": 10, "magnetic_order": "none"}, "run_times": {"this_property": ["Our DFT code, r²SCAN single point with Bader charges (8 atoms, 540 k-points): 46 s on 4 vCPUs (Intel Xeon)."]}}